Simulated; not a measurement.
{"formula": "Ba3NS", "space_group": "C2/c", "property": "effective masses", "method": {"name": "r²SCAN+rVV10 without spin–orbit coupling or phonons, as the bare bands' conductivity masses, averaged over each edge's carriers at 300 K", "program": "The DFT code and BoltzTraP2 26.3.1", "known_error": "Our tests don't cover masses that fail their checks, or that are from a gap under 0.1 eV."}, "notes": ["The remaining notes are on the crystal's structure and ground state.", "r²SCAN+rVV10 can choose the wrong magnetic order, or give one to a crystal that really has none."], "caution": "Some of these results are doubtful; see the notes after them.", "structure": {"cell": {"a": 14.505, "b": 12.692, "c": 7.452, "beta": 98.82}, "sites": [["Ba", "8f", 0.134, 0.0765, 0.131], ["Ba", "8f", 0.1403, 0.2411, 0.5986], ["Ba", "8f", 0.1458, 0.4438, 0.1749], ["N", "8f", 0.2466, 0.0816, 0.5137], ["S", "4e", 0, 0.2646, 0.25], ["S", "4e", 0, 0.9117, 0.25]], "relaxed_in": "r²SCAN+rVV10", "starting_structure": "a calculated one from the Alexandria database"}, "values": {"electron_mass_mₑ": null, "hole_mass_mₑ": null}, "ground_state": {"method": "r²SCAN+rVV10", "program": "dft", "energy_above_hull_meV_per_atom": 88, "magnetic_order": "ferromagnetic", "kind_of_order_is_decided_in_this_method": false}, "notes_on_the_results": {"notes": ["Carrier masses, by BoltzTraP2 on the DFT code's bands in r²SCAN+rVV10 without spin–orbit coupling, whose gap is 0.10 eV. They are averaged over the carriers in all of a band edge's valleys at 300 K, with one relaxation time. Below, k is in the reciprocal axes of the conventional cell. The figures in these notes are only a guide, and aren't given as values.", "Electrons, whose edge lies at the zone-boundary point k = (0.5, 0.5, 0): 1.71 mₑ at 2° from the normal to the bc plane, 2.63 along b and 2.86 at 2° from c, with a harmonic mean of 2.28. Their density-of-states mass, that of one band with both spins which would hold as many carriers as all their valleys do, is 3.26 mₑ. At the edge's own wavevector, the next band of its spin lies 0.35 eV higher. Among the states within 0.1 eV of the edge, that vertical distance falls to about 0.10 eV. The other spin's edge lies about 0.18 eV higher.", "Holes, whose edge lies at a point near k = (0.01, 0, −0.16): 0.61 mₑ at 4° from a, 0.72 along b and 4.09 at 4° from the normal to the ab plane, with a harmonic mean of 0.92. Their density-of-states mass, that of one band with both spins which would hold as many carriers as all their valleys do, is 0.89 mₑ. At the edge's own wavevector, the next band of its spin lies 0.81 eV lower. Among the states within 0.1 eV of the edge, that vertical distance falls to about 0.62 eV. The other spin's edge lies about 0.47 eV lower.", "With a gap under 0.1 eV the masses are unsure, since a slight error in the levels could close it, or change a light mass greatly.", "The remaining notes are on the crystal's structure and ground state.", "The magnetic order is undecided, since a rougher run with opposed spins, which are slight within the atomic spheres, ended near or below parallel spins and wasn't followed up.", "In r²SCAN+rVV10, a gap as narrow as this crystal's is often half the real one, or less."]}, "run_times": {"this_property": ["r²SCAN+rVV10 single point with band energies, 6 runs (20 atoms, 75 k-points, spin-polarised): from 89 s (bands at 2 k-points) to 8.9 min (bands at 320 k-points) on 16 vCPUs (Intel Xeon), summing to 25 min.", "BoltzTraP2, band interpolation and Boltzmann transport (20 atoms, 9 bands, 464 irreducible k-points): 3 s on 4 vCPUs (AMD EPYC).", "Together these used 6.6 vCPU-hours."]}}